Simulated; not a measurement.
{"formula": "AgBr", "space_group": "Fm-3m", "property": "the optical frequencies, with the atoms that move in each", "method": {"name": "lattice dynamics at Γ, starting from the crystal as relaxed in MS2", "program": "VASP 6.6.1", "run_in": "MS2", "as_run": ["VASP calculated the vibrations at Γ from displacements in MS2, for the relaxed crystal."], "in_general": "The harmonic frequencies at the zone centre of the primitive cell are calculated in the ground state's own method and magnetic order, for a metal or an insulator. They leave out the longitudinal shift, anharmonicity and the rest of the zone, so they can't show that a crystal is stable. Against 15 or more crystals' measurements, r²SCAN's and HSE06's highest frequency was typically 2 or 3% off, more if soft. Our DFT code gives the force constants, or VASP the forces on displaced atoms, from which our own scripts take them. The scripts impose the crystal's symmetry and the acoustic sum rule, and find the modes."}, "notes": ["VASP calculated the vibrations at Γ from displacements in MS2, for the relaxed crystal."], "structure": {"cell": {"a": 5.756}, "sites": [["Ag", "4a", 0, 0, 0], ["Br", "4b", 0.5, 0.5, 0.5]], "relaxed_in": "MS2", "starting_structure": "a measured one from the Crystallography Open Database"}, "values": {"lowest_optical_vibration_at_Γ_in_cm⁻¹": 81, "highest_vibration_at_Γ_without_the_longitudinal_shift_in_cm⁻¹": 81}, "notes_on_the_results": {"notes": ["Optical vibrations at Γ in cm⁻¹: 81 (×3). Its kinetic energy is 57% Br and 43% Ag. In a polar crystal these are the transverse frequencies.", "Each element's frequency in cm⁻¹, if one of its atoms moved in every primitive cell, all in step, with the other atoms held, as a root mean square over sites and directions: Ag 53 and Br 61. The root mean square of all the frequencies at Γ, with the three acoustic ones as zero, is 57 cm⁻¹."]}, "run_times": {"this_calculation": ["VASP, MS2 forces in one displaced cell for Γ phonons, 2 runs (2 atoms, 6×6×6 k-mesh): 26 to 36 s each on 16 vCPUs."]}}